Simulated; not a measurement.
{"formula": "RbNaCd2Sb2", "space_group": "P-3m1", "property": "band gap", "method": {"name": "HSE06, without phonons or spin–orbit coupling, but for the values that name the coupling", "program": "dft", "known_error": "In our tests on 27 semiconductors to which it gave under 1 eV, HSE06 missed the measured gap by 0.2 eV on average."}, "notes": ["HSE06's band edges were sought on its k-mesh, at points where the ground state's bands lie at or near their edges, and where its own levels pointed to a narrower gap. So a place that symmetry doesn't fix is usually taken from those bands, and is only rough.", "The change that spin–orbit coupling makes to the gap is from HSE06 made self-consistent with it.", "The gap with the coupling is the one to compare with measurement.", "In our tests on 16 gaps under 4 eV, HSE06 with the coupling was 0.2 eV narrower than measured on average, and it can be 1 eV narrower in an ionic crystal.", "Coordinates of k are in the reciprocal axes of the conventional cell."], "caution": "Some of these results are doubtful; see the notes after them.", "structure": {"cell": {"a": 4.839, "c": 9.008}, "sites": [["Rb", "1a", 0, 0, 0], ["Na", "1b", 0, 0, 0.5], ["Cd", "2d", "1/3", "2/3", 0.3437], ["Sb", "2d", "1/3", "2/3", 0.7212]], "relaxed_in": "r²SCAN+rVV10", "starting_structure": "a calculated one from the Alexandria database"}, "values": {"band_gap_eV": 0.38, "gap_type": "indirect, but nearly direct", "valence_top_at": "Γ", "conduction_bottom_at": "near k = (0, 0, 0.21)", "least_direct_gap_eV": 0.4, "least_direct_gap_at": "Γ", "band_gap_with_spin_orbit_eV": 0.14, "least_direct_gap_with_spin_orbit_eV": 0.17}, "ground_state": {"method": "r²SCAN+rVV10", "program": "dft", "energy_above_hull_meV_per_atom": 18, "band_gap_eV": 0.1, "band_gap_with_spin_orbit_eV": 0.0, "magnetic_order": "none"}, "notes_on_the_results": {"notes": ["At their nearest, the two edges' k-points lie 0.15 Å⁻¹ apart.", "In so narrow a gap the coupling may have inverted the bands, which this calculation doesn't check."]}, "run_times": {"this_property": ["HSE06 single point with band energies, 2 runs (6 atoms, 108 k-points): 12 s (bands at 3 k-points) and 18 s (bands at 4 k-points) on 16 vCPUs (AMD EPYC).", "HSE06+SOC single point with band energies, 3 runs (6 atoms, 108 k-points): from 92 s (bands at 2 k-points) to 5.8 min (bands at 8 k-points) on 16 vCPUs, summing to 12 min.", "Together these used 3.5 vCPU-hours."]}}